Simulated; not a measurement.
{"guest": "Mg", "face": "NiSi(010)", "about": "Mg in place of Si, from the face inwards. That bears on whether it gathers at the face of a growing film of NiSi, or is buried in it. The face was cut from the crystal with a = 5.16, b = 3.36, c = 5.60 Å, with Ni and Si outermost.", "method": "Plane-wave PAW DFT in VASP 6.6.1, with its usual datasets at 450 eV. rev-vdW-DF2 made the structures, from the proposals of the learned potential PET-MAD. RPBE, BEEF-vdW and r²SCAN+rVV10 are single points on those, with all lengths scaled to each one's own lattice. The face is an ideal one, in a small cell with no other defect, and energies are electronic unless they say otherwise. The slab is Ni28Si28, 10.0 Å thick with its lowest 16 atoms held, in a cell of 0.58 nm² by 23.6 Å. Its k-mesh is 3×3 for structures and 5×5 for energies, which are extrapolated from a Gaussian smearing of 0.2 eV, and have a dipole correction. The slab's runs have no spin, and each state was tested for a magnet from one start in rev-vdW-DF2. Against rev-vdW-DF2's, lengths are +1.0% in RPBE, +0.5% in BEEF-vdW, -0.8% in r²SCAN+rVV10. The guest is counted from solid Mg, and the atom that it replaces from solid Si, which needn't be in equilibrium with this compound.", "search": "One Si atom was replaced in each of 4 of its planes. At each site, PET-MAD relaxed 32 starts up to 1.5 Å off the site, and DFT the lowest one or two that stayed within 2.4 Å of it and left the other atoms on theirs. Any structure in which whole planes of the film had slid was set aside, even if lower, since these values are for the unfaulted film. The guest may be lower between the atoms, on top of the face, or where a neighbour has filled the site, none of which is sought here, and nor is any barrier.", "known_errors": ["Our check against measurements, mostly quoted ones, had only lone atoms in pure metals, with no halogen and only two on a lattice site. It added the interstitials' zero-point energies. For the deepest H's energy against the enthalpy of solution in the bulk, in 14 cases (H), rev-vdW-DF2 was off by a mean 0.11 eV (24% of their mean size), and by 21% in the changes between them, which met our mark. The first figure is 42% in RPBE, 52% in BEEF-vdW and 23% in r²SCAN+rVV10. For the face's state against the deepest, beside the enthalpy of segregation, in 15 cases (C, S, Si and H), rev-vdW-DF2 was off by a mean 0.29 eV (23% of their mean size), and by 56% in the changes between them, which missed our mark. The first figure is 25% in RPBE, 25% in BEEF-vdW and 30% in r²SCAN+rVV10. Those on a lattice site were off by 0.70 eV (50%) and 0.75 eV (79%), against measurements that we had marked beforehand as weak.", "In random samples, the differences between a case's states and tops moved by a mean 0.01 eV (1% of their mean size) and at most 0.10 eV, in 174 cases, with two more k-points each way in rev-vdW-DF2. Lone atoms' formation energies then moved by a mean 0.01 eV (1% of their mean size) and at most 0.14 eV, in 171 cases. The Bader charges' grid wasn't tested.", "Our DFT code, a second code with its own datasets, differed on the energies between states and tops by a mean 0.02 eV (1% of their mean size) and at most 0.14 eV, in 122 cases, and in r²SCAN+rVV10 by a mean 0.02 eV (1% of their mean size) and at most 0.15 eV, in 122 cases. It didn't repeat the formation energies.", "On lattice sites, a larger slab moved those differences in rev-vdW-DF2 by a mean 0.11 eV (13% of their mean size) and at most 0.53 eV, in 18 cases, and the formation energies by a mean 0.09 eV (5% of their mean size) and at most 0.59 eV, in 20 cases.", "Between the atoms, a larger slab moved those differences in rev-vdW-DF2 by a mean 0.08 eV (4% of their mean size) and at most 0.37 eV, in 9 cases, and the formation energies by a mean 0.05 eV (4% of their mean size) and at most 0.20 eV, in 9 cases.", "With three times the starts, on the same potential, 1 of 119 states and 1 of 15 tops were new or over 0.05 eV lower."], "sites": [{"site_under_the_outermost_atoms_Å": 0.0, "the_guest_lies": "in the site", "formation_energy_eV": {"rev-vdW-DF2": -0.34, "RPBE": -0.27, "BEEF-vdW": -0.37, "r²SCAN+rVV10": -0.33, "range": "0.10 eV, 31% of their mean size", "signs": "agree"}, "energy_over_that_at_5.0_Å_eV": {"rev-vdW-DF2": -1.09, "RPBE": -1.02, "BEEF-vdW": -1.1, "r²SCAN+rVV10": -1.17, "range": "0.15 eV, 14% of their mean size", "signs": "agree"}, "in_rev-vdW-DF2": {"move_off_the_site_Å": 0.57, "height_over_the_clean_face's_outermost_atoms_Å": 0.42, "nearest_neighbours_Å": {"Ni": [2.58, 2.66, 2.73, 2.74], "Si": [2.9, 3.01, 3.06]}, "bader_charge_e": 1.35, "largest_move_of_a_film_atom_Å": 0.14, "it_and_its_neighbours_Å": "Mg 0.00 0.00 0.42; Ni 1.37 0.03 -1.77; Ni -2.61 -0.06 -0.10; Ni -0.95 -1.41 -1.71; Ni -1.35 2.32 -0.10; Si 0.27 2.08 -1.58; Si 2.88 0.75 0.00; Si -0.65 -2.96 -0.01"}}, {"site_under_the_outermost_atoms_Å": 1.6, "the_guest_lies": "in the site", "formation_energy_eV": {"rev-vdW-DF2": 0.8, "RPBE": 0.78, "BEEF-vdW": 0.7, "r²SCAN+rVV10": 0.9, "range": "0.20 eV, 25% of their mean size", "signs": "agree"}, "energy_over_that_at_5.0_Å_eV": {"rev-vdW-DF2": 0.05, "RPBE": 0.03, "BEEF-vdW": -0.02, "r²SCAN+rVV10": 0.07, "range": "0.09 eV, of values near zero", "signs": "too near zero to tell"}, "in_rev-vdW-DF2": {"move_off_the_site_Å": 0.21, "height_over_the_clean_face's_outermost_atoms_Å": -1.6, "nearest_neighbours_Å": {"Ni": [2.45, 2.46, 2.47, 2.5, 2.52, 2.64], "Si": [2.68, 2.78, 2.94, 2.99]}, "bader_charge_e": 1.49, "largest_move_of_a_film_atom_Å": 0.35, "it_and_its_neighbours_Å": "Mg 0.00 0.00 -1.60; Ni 1.41 1.01 0.14; Ni 0.05 -1.71 0.17; Ni 0.07 -1.58 -3.50; Ni -0.14 2.49 -1.60; Ni 1.39 0.95 -3.46; Ni -2.48 0.90 -1.56; Si -2.04 -0.72 -0.01; Si -2.13 -0.63 -3.26; Si 2.82 0.83 -1.61; Si 2.24 -1.11 0.04"}}, {"site_under_the_outermost_atoms_Å": 3.3, "the_guest_lies": "in the site", "formation_energy_eV": {"rev-vdW-DF2": 0.58, "RPBE": 0.56, "BEEF-vdW": 0.54, "r²SCAN+rVV10": 0.64, "range": "0.10 eV, 17% of their mean size", "signs": "agree"}, "energy_over_that_at_5.0_Å_eV": {"rev-vdW-DF2": -0.17, "RPBE": -0.19, "BEEF-vdW": -0.18, "r²SCAN+rVV10": -0.19, "range": "0.02 eV, 11% of their mean size", "signs": "agree"}, "in_rev-vdW-DF2": {"move_off_the_site_Å": 0.19, "height_over_the_clean_face's_outermost_atoms_Å": -3.23, "nearest_neighbours_Å": {"Ni": [2.46, 2.47, 2.49, 2.51, 2.52, 2.63], "Si": [2.75, 2.76, 2.99]}, "bader_charge_e": 1.49, "largest_move_of_a_film_atom_Å": 0.32, "it_and_its_neighbours_Å": "Mg 0.00 0.00 -3.23; Ni 1.56 0.02 -5.13; Ni 1.63 0.05 -1.38; Ni -2.49 -0.12 -3.32; Ni -0.84 -1.56 -1.46; Ni -0.82 -1.50 -5.09; Ni -1.14 2.36 -3.31; Si 0.46 2.17 -1.61; Si 0.46 2.11 -4.96; Si -0.56 -2.94 -3.27"}}, {"site_under_the_outermost_atoms_Å": 5.0, "the_guest_lies": "in the site", "formation_energy_eV": {"rev-vdW-DF2": 0.75, "RPBE": 0.75, "BEEF-vdW": 0.73, "r²SCAN+rVV10": 0.83, "range": "0.10 eV, 13% of their mean size", "signs": "agree"}, "in_rev-vdW-DF2": {"move_off_the_site_Å": 0.15, "height_over_the_clean_face's_outermost_atoms_Å": -4.91, "nearest_neighbours_Å": {"Ni": [2.43, 2.44, 2.47, 2.49, 2.49, 2.57], "Si": [2.73, 2.76]}, "bader_charge_e": 1.48, "largest_move_of_a_film_atom_Å": 0.27, "it_and_its_neighbours_Å": "Mg 0.00 0.00 -4.91; Ni 0.17 -1.58 -6.75; Ni 0.16 -1.62 -3.09; Ni -0.06 2.47 -4.96; Ni 1.49 0.92 -3.14; Ni 1.46 0.90 -6.72; Ni -2.40 0.91 -4.96; Si -2.06 -0.66 -3.25; Si -2.05 -0.66 -6.64"}}], "run_times": ["rev-vdW-DF2 single points on a crystal at several volumes in VASP, 3 runs (2 to 8 atoms): 395 to 1,259 s each on 16 vCPUs (AMD EPYC).", "RPBE single points on a crystal at several volumes in VASP, 3 runs (2 to 8 atoms): 23 to 200 s each on 16 vCPUs (AMD EPYC).", "BEEF-vdW single points on a crystal at several volumes in VASP, 3 runs (2 to 8 atoms): 395 to 592 s each on 16 vCPUs (AMD EPYC).", "r²SCAN+rVV10 single points on a crystal at several volumes in VASP, 3 runs (2 to 8 atoms): 168 to 719 s each on 16 vCPUs (AMD EPYC).", "a search with the learned potential PET-MAD, 5 runs (56 atoms): 34 to 50 s each on 16 vCPUs (AMD EPYC, Intel Xeon).", "rev-vdW-DF2 relaxation of a slab in VASP, with the learned potential PET-MAD choosing the steps, 6 runs (56 atoms): 355 to 656 s each on 16 vCPUs (AMD EPYC, Intel Xeon).", "rev-vdW-DF2 single point on a slab in VASP, with Bader's charges by critic2, 5 runs (56 atoms): 396 to 792 s each on 16 vCPUs (AMD EPYC, Intel Xeon).", "RPBE, BEEF-vdW and r²SCAN+rVV10 single points on a slab in VASP, 5 runs (56 atoms): 1,619 to 3,471 s each on 16 vCPUs (AMD EPYC, Intel Xeon).", "rev-vdW-DF2 test for spin in VASP, 5 runs (56 atoms): 1,442 to 6,125 s each on 16 vCPUs (AMD EPYC, Intel Xeon)."]}